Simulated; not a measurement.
{"material": "amorphous Al₀.₆Mg₀.₄O₁.₃ on 4H-SiC", "family": "amorphous insulators on GaN and silicon carbide", "design": {"channel": "4H-SiC", "host": "Al", "guest": "Mg", "share": 0.4, "nitrogen": 0}, "what": "one periodic stack of amorphous Al₀.₆Mg₀.₄O₁.₃ and 4H-SiC(0001), with two interfaces", "formula": "Al30Mg20C120H24O77Si120", "method": "Quenched from the melt with the learned potential PET-MAD, and partly relaxed in r²SCAN with the channel's inner planes held. The barriers use this stack's line-up, HSE06 edges for the channel, and dielectric-dependent PBE0 edges for the vibrating glass. The channel is two mirrored halves, whose backs are capped with hydrogen and face each other across a gap.", "check_against_measurements": {"summary": "Barriers for holes were compared with 18 photoemission values from three groups, mostly of simple oxides on GaN. A change of insulator within one group's values was 0.63 eV off, against 1.03 eV for predicting no change, but among the metal oxides alone it was hardly better than predicting no change. Barriers for electrons failed the same check (1.6 eV off, no better than no change), and oxynitrides, the interface's own dipole and the other properties are unchecked.", "properties": {"barrier for holes": {"bar": "missed, with an error in a change of 0.63 eV, where 0.5 was allowed and predicting no change gives 1.03", "least_change_taken_as_resolved": "0.65 eV"}}, "failed": {"barrier for electrons": "an error in a change of 1.63 eV, against a bar of 0.50 and 1.60 for predicting no change"}}, "known_limit": "Against 12 measured cases on GaN and SiC, ten of this method's conduction edges were within about 0.8 eV, as often high as low. MgO's was about 3 eV too low, and that of an oxide of Al and Ti 1.5 eV too high. So a change in the barrier for electrons between insulators was no better than predicting none.", "caveats": ["By our own rule, a cell is partly crystallised if its cations' strongest Bragg peak is over half a perfect crystal's. Glassy ones have 0.15 to 0.4 of it, and some lie between.", "The hybrid's gaps of these glasses can miss those of real films by about 2 eV either way. Silica's is 9.9 eV against a measured 8.9 (Afanas'ev and Stesmans, 2000), and MgO's barriers on GaN are 2.3 eV for holes and 0.1 for electrons, against a measured 1.2 and 2.8 (Supardan and colleagues, 2019)."], "against_photoemission": "This very pair wasn't compared. In the check's Al₂O₃ on 4H-SiC, the insulator's conduction edge over the channel's valence edge is 0.82 eV below one group's measured value, and the barrier for holes is 0.71 eV above one group's measured value. This design may miss by another amount.", "quench_ps": 13.8, "partly_crystallised": false, "strongest_bragg_peak_of_the_cations": 0.372, "barriers_ev": {"electrons": 0.812, "holes": 2.901}, "r2scan_gap_at_one_k_point_ev": 3.111, "largest_force_left_ev_angstrom": 0.239, "structure_from_learned_potential": {"lattice_angstrom": [[9.228, 5.328, 0.0], [-9.228, 5.328, 0.0], [0.0, 0.0, 44.739]], "sites_fractional": [["Si", 0.0055, 0.5059, 0.613], ["Si", 0.1729, 0.8366, 0.6098], ["Si", 0.0042, 0.0002, 0.6125], ["Si", 0.1688, 0.3365, 0.6128], ["Si", 0.3374, 0.6714, 0.6118], ["Si", 0.3361, 0.1716, 0.6129], ["Si", 0.4987, 0.5031, 0.6137], ["Si", 0.6693, 0.8379, 0.6139], ["Si", 0.5059, 0.0045, 0.6117], ["Si", 0.6715, 0.3371, 0.6123], ["Si", 0.8409, 0.6729, 0.6134], ["Si", 0.8344, 0.1727, 0.6122], ["C", 0.1704, 0.669, 0.5977], ["C", 0.3385, 0.0055, 0.5982], ["C", 0.1683, 0.1693, 0.5991], ["C", 0.3342, 0.5028, 0.5984], ["C", 0.5037, 0.8366, 0.5983], ["C", 0.5034, 0.338, 0.5993], ["C", 0.6698, 0.6697, 0.6005], ["C", 0.8377, 0.0044, 0.5996], ["C", 0.6697, 0.1706, 0.5976], ["C", 0.8378, 0.5046, 0.5991], ["C", 0.0046, 0.8368, 0.5977], ["C", 0.0026, 0.3373, 0.5991], ["Si", 0.1671, 0.6665, 0.5557], ["Si", 0.3344, 0.0013, 0.556], ["Si", 0.1667, 0.167, 0.5564], ["Si", 0.3334, 0.5004, 0.5562], ["Si", 0.5007, 0.8337, 0.5562], ["Si", 0.5006, 0.3343, 0.5566], ["Si", 0.667, 0.6669, 0.5571], ["Si", 0.834, 0.0007, 0.5566], ["Si", 0.6671, 0.1673, 0.5558], ["Si", 0.834, 0.5009, 0.5565], ["Si", 0.0004, 0.8338, 0.5558], ["Si", 0.0004, 0.334, 0.5564], ["C", 0.1667, 0.5, 0.5423], ["C", 0.3333, 0.8333, 0.5423], ["C", 0.1667, 1.0, 0.5423], ["C", 0.3333, 0.3333, 0.5423], ["C", 0.5, 0.6667, 0.5423], ["C", 0.5, 0.1667, 0.5423], ["C", 0.6667, 0.5, 0.5423], ["C", 0.8333, 0.8333, 0.5423], ["C", 0.6667, 1.0, 0.5423], ["C", 0.8333, 0.3333, 0.5423], ["C", 0.0, 0.6667, 0.5423], ["C", 0.0, 0.1667, 0.5423], ["Si", 0.1667, 0.5, 0.5], ["Si", 0.3333, 0.8333, 0.5], ["Si", 0.1667, 1.0, 0.5], ["Si", 0.3333, 0.3333, 0.5], ["Si", 0.5, 0.6667, 0.5], ["Si", 0.5, 0.1667, 0.5], ["Si", 0.6667, 0.5, 0.5], ["Si", 0.8333, 0.8333, 0.5], ["Si", 0.6667, 1.0, 0.5], ["Si", 0.8333, 0.3333, 0.5], ["Si", 0.0, 0.6667, 0.5], ["Si", 0.0, 0.1667, 0.5], ["C", 0.1667, 0.6667, 0.4859], ["C", 0.3333, 0.0, 0.4859], ["C", 0.1667, 0.1667, 0.4859], ["C", 0.3333, 0.5, 0.4859], ["C", 0.5, 0.8333, 0.4859], ["C", 0.5, 0.3333, 0.4859], ["C", 0.6667, 0.6667, 0.4859], ["C", 0.8333, 0.0, 0.4859], ["C", 0.6667, 0.1667, 0.4859], ["C", 0.8333, 0.5, 0.4859], ["C", 0.0, 0.8333, 0.4859], ["C", 0.0, 0.3333, 0.4859], ["Si", 0.1667, 0.6667, 0.4437], ["Si", 0.3333, 0.0, 0.4437], ["Si", 0.1667, 0.1667, 0.4437], ["Si", 0.3333, 0.5, 0.4437], ["Si", 0.5, 0.8333, 0.4437], ["Si", 0.5, 0.3333, 0.4437], ["Si", 0.6667, 0.6667, 0.4437], ["Si", 0.8333, 0.0, 0.4437], ["Si", 0.6667, 0.1667, 0.4437], ["Si", 0.8333, 0.5, 0.4437], ["Si", 0.0, 0.8333, 0.4437], ["Si", 0.0, 0.3333, 0.4437], ["C", 1.0, 0.5, 0.4297], ["C", 0.1667, 0.8333, 0.4297], ["C", 0.0, 0.0, 0.4297], ["C", 0.1667, 0.3333, 0.4297], ["C", 0.3333, 0.6667, 0.4297], ["C", 0.3333, 0.1667, 0.4297], ["C", 0.5, 0.5, 0.4297], ["C", 0.6667, 0.8333, 0.4297], ["C", 0.5, 1.0, 0.4297], ["C", 0.6667, 0.3333, 0.4297], ["C", 0.8333, 0.6667, 0.4297], ["C", 0.8333, 0.1667, 0.4297], ["Si", 1.0, 0.5, 0.3874], ["Si", 0.1667, 0.8333, 0.3874], ["Si", 0.0, 0.0, 0.3874], ["Si", 0.1667, 0.3333, 0.3874], ["Si", 0.3333, 0.6667, 0.3874], ["Si", 0.3333, 0.1667, 0.3874], ["Si", 0.5, 0.5, 0.3874], ["Si", 0.6667, 0.8333, 0.3874], ["Si", 0.5, 1.0, 0.3874], ["Si", 0.6667, 0.3333, 0.3874], ["Si", 0.8333, 0.6667, 0.3874], ["Si", 0.8333, 0.1667, 0.3874], ["C", 0.1667, 0.6667, 0.3733], ["C", 0.3333, 0.0, 0.3733], ["C", 0.1667, 0.1667, 0.3733], ["C", 0.3333, 0.5, 0.3733], ["C", 0.5, 0.8333, 0.3733], ["C", 0.5, 0.3333, 0.3733], ["C", 0.6667, 0.6667, 0.3733], ["C", 0.8333, 0.0, 0.3733], ["C", 0.6667, 0.1667, 0.3733], ["C", 0.8333, 0.5, 0.3733], ["C", 0.0, 0.8333, 0.3733], ["C", 0.0, 0.3333, 0.3733], ["H", 0.1667, 0.6667, 0.3494], ["H", 0.3333, 0.0, 0.3494], ["H", 0.1667, 0.1667, 0.3494], ["H", 0.3333, 0.5, 0.3494], ["H", 0.5, 0.8333, 0.3494], ["H", 0.5, 0.3333, 0.3494], ["H", 0.6667, 0.6667, 0.3494], ["H", 0.8333, 0.0, 0.3494], ["H", 0.6667, 0.1667, 0.3494], ["H", 0.8333, 0.5, 0.3494], ["H", 0.0, 0.8333, 0.3494], ["H", 0.0, 0.3333, 0.3494], ["Si", 0.9967, 0.499, 0.9995], ["Si", 0.1638, 0.833, 0.0024], ["Si", 0.999, 0.9973, 0.0011], ["Si", 0.1604, 0.3333, 0.0007], ["Si", 0.3315, 0.6699, 0.001], ["Si", 0.3251, 0.1643, 0.9982], ["Si", 0.4938, 0.5062, 0.997], ["Si", 0.6646, 0.8367, 0.0016], ["Si", 0.4954, 0.9995, 0.0009], ["Si", 0.6636, 0.3332, 0.9982], ["Si", 0.8315, 0.6672, 0.9984], ["Si", 0.8349, 0.1685, 0.0001], ["C", 0.1634, 0.6654, 0.014], ["C", 0.3309, 0.0027, 0.0145], ["C", 0.1638, 0.1675, 0.0141], ["C", 0.3294, 0.5011, 0.0136], ["C", 0.4974, 0.8349, 0.0152], ["C", 0.4949, 0.3352, 0.0106], ["C", 0.6636, 0.6664, 0.0129], ["C", 0.8336, 0.0017, 0.0141], ["C", 0.6648, 0.1666, 0.0132], ["C", 0.8303, 0.5, 0.0129], ["C", 0.9963, 0.8305, 0.0149], ["C", 0.997, 0.3347, 0.0147], ["Si", 0.1658, 0.6659, 0.0565], ["Si", 0.3332, 0.0012, 0.0565], ["Si", 0.1666, 0.1669, 0.0563], ["Si", 0.3331, 0.5002, 0.0561], ["Si", 0.4996, 0.8336, 0.0569], ["Si", 0.4989, 0.334, 0.055], ["Si", 0.6659, 0.6658, 0.0557], ["Si", 0.8336, 0.0005, 0.0565], ["Si", 0.6665, 0.1669, 0.0559], ["Si", 0.8328, 0.5001, 0.0557], ["Si", 0.9989, 0.8323, 0.0567], ["Si", 0.9994, 0.3336, 0.0566], ["C", 0.1667, 0.5, 0.0702], ["C", 0.3333, 0.8333, 0.0702], ["C", 0.1667, 1.0, 0.0702], ["C", 0.3333, 0.3333, 0.0702], ["C", 0.5, 0.6667, 0.0702], ["C", 0.5, 0.1667, 0.0702], ["C", 0.6667, 0.5, 0.0702], ["C", 0.8333, 0.8333, 0.0702], ["C", 0.6667, 1.0, 0.0702], ["C", 0.8333, 0.3333, 0.0702], ["C", 0.0, 0.6667, 0.0702], ["C", 0.0, 0.1667, 0.0702], ["Si", 0.1667, 0.5, 0.1126], ["Si", 0.3333, 0.8333, 0.1126], ["Si", 0.1667, 1.0, 0.1126], ["Si", 0.3333, 0.3333, 0.1126], ["Si", 0.5, 0.6667, 0.1126], ["Si", 0.5, 0.1667, 0.1126], ["Si", 0.6667, 0.5, 0.1126], ["Si", 0.8333, 0.8333, 0.1126], ["Si", 0.6667, 1.0, 0.1126], ["Si", 0.8333, 0.3333, 0.1126], ["Si", 0.0, 0.6667, 0.1126], ["Si", 0.0, 0.1667, 0.1126], ["C", 0.1667, 0.6667, 0.1267], ["C", 0.3333, 0.0, 0.1267], ["C", 0.1667, 0.1667, 0.1267], ["C", 0.3333, 0.5, 0.1267], ["C", 0.5, 0.8333, 0.1267], ["C", 0.5, 0.3333, 0.1267], ["C", 0.6667, 0.6667, 0.1267], ["C", 0.8333, 0.0, 0.1267], ["C", 0.6667, 0.1667, 0.1267], ["C", 0.8333, 0.5, 0.1267], ["C", 0.0, 0.8333, 0.1267], ["C", 0.0, 0.3333, 0.1267], ["Si", 0.1667, 0.6667, 0.1688], ["Si", 0.3333, 0.0, 0.1688], ["Si", 0.1667, 0.1667, 0.1688], ["Si", 0.3333, 0.5, 0.1688], ["Si", 0.5, 0.8333, 0.1688], ["Si", 0.5, 0.3333, 0.1688], ["Si", 0.6667, 0.6667, 0.1688], ["Si", 0.8333, 0.0, 0.1688], ["Si", 0.6667, 0.1667, 0.1688], ["Si", 0.8333, 0.5, 0.1688], ["Si", 0.0, 0.8333, 0.1688], ["Si", 0.0, 0.3333, 0.1688], ["C", 1.0, 0.5, 0.1828], ["C", 0.1667, 0.8333, 0.1828], ["C", 0.0, 0.0, 0.1828], ["C", 0.1667, 0.3333, 0.1828], ["C", 0.3333, 0.6667, 0.1828], ["C", 0.3333, 0.1667, 0.1828], ["C", 0.5, 0.5, 0.1828], ["C", 0.6667, 0.8333, 0.1828], ["C", 0.5, 1.0, 0.1828], ["C", 0.6667, 0.3333, 0.1828], ["C", 0.8333, 0.6667, 0.1828], ["C", 0.8333, 0.1667, 0.1828], ["Si", 1.0, 0.5, 0.2251], ["Si", 0.1667, 0.8333, 0.2251], ["Si", 0.0, 0.0, 0.2251], ["Si", 0.1667, 0.3333, 0.2251], ["Si", 0.3333, 0.6667, 0.2251], ["Si", 0.3333, 0.1667, 0.2251], ["Si", 0.5, 0.5, 0.2251], ["Si", 0.6667, 0.8333, 0.2251], ["Si", 0.5, 1.0, 0.2251], ["Si", 0.6667, 0.3333, 0.2251], ["Si", 0.8333, 0.6667, 0.2251], ["Si", 0.8333, 0.1667, 0.2251], ["C", 0.1667, 0.6667, 0.2392], ["C", 0.3333, 0.0, 0.2392], ["C", 0.1667, 0.1667, 0.2392], ["C", 0.3333, 0.5, 0.2392], ["C", 0.5, 0.8333, 0.2392], ["C", 0.5, 0.3333, 0.2392], ["C", 0.6667, 0.6667, 0.2392], ["C", 0.8333, 0.0, 0.2392], ["C", 0.6667, 0.1667, 0.2392], ["C", 0.8333, 0.5, 0.2392], ["C", 0.0, 0.8333, 0.2392], ["C", 0.0, 0.3333, 0.2392], ["H", 0.1667, 0.6667, 0.2631], ["H", 0.3333, 0.0, 0.2631], ["H", 0.1667, 0.1667, 0.2631], ["H", 0.3333, 0.5, 0.2631], ["H", 0.5, 0.8333, 0.2631], ["H", 0.5, 0.3333, 0.2631], ["H", 0.6667, 0.6667, 0.2631], ["H", 0.8333, 0.0, 0.2631], ["H", 0.6667, 0.1667, 0.2631], ["H", 0.8333, 0.5, 0.2631], ["H", 0.0, 0.8333, 0.2631], ["H", 0.0, 0.3333, 0.2631], ["Al", 0.3444, 0.3561, 0.7396], ["O", 0.9497, 0.3117, 0.7557], ["O", 0.316, 0.8244, 0.6981], ["Al", 0.6048, 0.718, 0.8789], ["O", 0.5695, 0.4713, 0.8113], ["O", 0.0382, 0.6964, 0.6937], ["O", 0.3993, 0.8713, 0.797], ["O", 0.5147, 0.0125, 0.6483], ["O", 0.2675, 0.0326, 0.8011], ["Mg", 0.51, 0.3504, 0.6775], ["O", 0.3529, 0.9144, 0.8635], ["O", 0.1787, 0.035, 0.8584], ["Mg", 0.1767, 0.144, 0.8136], ["Al", 0.3729, 0.6907, 0.7969], ["Mg", 0.8482, 0.52, 0.6776], ["Al", 0.1116, 0.3422, 0.7739], ["O", 0.1038, 0.3706, 0.9083], ["O", 0.6815, 0.3344, 0.6489], ["O", 0.3122, 0.3014, 0.781], ["Al", 0.1828, 0.8885, 0.8787], ["Al", 0.6688, 0.5071, 0.7342], ["Mg", 0.6066, 0.0487, 0.7898], ["Mg", 0.3488, 0.0151, 0.6701], ["O", 0.2944, 0.3328, 0.8408], ["O", 0.9587, 0.1385, 0.8703], ["O", 0.4855, 0.9939, 0.9639], ["Mg", 0.5123, 0.8409, 0.6771], ["O", 0.5728, 0.1124, 0.9038], ["O", 0.1799, 0.8348, 0.647], ["O", 0.6697, 0.3285, 0.9617], ["O", 0.7772, 0.2271, 0.8612], ["O", 0.4461, 0.5379, 0.8804], ["O", 0.8265, 0.1794, 0.6494], ["Al", 0.6106, 0.766, 0.7413], ["O", 0.6533, 0.0341, 0.6998], ["O", 0.1708, 0.3386, 0.65], ["O", 0.9787, 0.1486, 0.6975], ["Mg", 0.6649, 0.1547, 0.9435], ["O", 0.4829, 0.6514, 0.8201], ["Al", 0.3251, 0.4823, 0.673], ["O", 0.4478, 0.7083, 0.7612], ["O", 0.0251, 0.7139, 0.8692], ["O", 0.0032, 0.9834, 0.6502], ["O", 0.1767, 0.8415, 0.9656], ["O", 0.5415, 0.2984, 0.8622], ["O", 0.8312, 0.3312, 0.7002], ["O", 0.3724, 0.0183, 0.7421], ["Al", 0.4927, 0.9365, 0.8881], ["O", 0.7433, 0.949, 0.7552], ["Mg", 0.3938, 0.0748, 0.8365], ["Al", 0.6803, 0.1888, 0.6732], ["Al", 0.9538, 0.3115, 0.882], ["O", 0.7505, 0.0232, 0.8146], ["Mg", 0.3176, 0.6221, 0.7273], ["O", 0.6665, 0.1786, 0.7511], ["O", 0.7556, 0.4813, 0.8977], ["O", 0.6521, 0.7357, 0.9162], ["Mg", 0.3044, 0.331, 0.9402], ["O", 0.2341, 0.4929, 0.7989], ["O", 0.8358, 0.669, 0.9615], ["O", 0.0627, 0.4654, 0.8576], ["Mg", 0.2384, 0.4696, 0.8726], ["Mg", 0.6844, 0.6875, 0.8155], ["O", 0.2769, 0.2542, 0.8989], ["O", 0.1469, 0.3321, 0.9639], ["Al", 0.4116, 0.3567, 0.8716], ["O", 0.1612, 0.975, 0.6953], ["Mg", 0.9036, 0.7158, 0.7665], ["Al", 0.1034, 0.1061, 0.8848], ["Mg", 0.1605, 0.1579, 0.6805], ["Al", 0.2246, 0.8568, 0.7897], ["Al", 0.2087, 0.878, 0.7225], ["O", 0.6615, 0.8399, 0.9653], ["O", 0.8475, 0.181, 0.9632], ["O", 0.1208, 0.6967, 0.8104], ["O", 0.4714, 0.5225, 0.9599], ["O", 0.3365, 0.6744, 0.649], ["O", 0.5198, 0.1741, 0.6922], ["Mg", 0.8401, 0.0144, 0.6688], ["Al", 0.8576, 0.9901, 0.7883], ["O", 0.3316, 0.1712, 0.6494], ["O", 0.5103, 0.7033, 0.7066], ["O", 0.2968, 0.1509, 0.9609], ["O", 0.681, 0.5028, 0.6965], ["O", 0.8158, 0.5041, 0.7529], ["Mg", 0.4268, 0.1883, 0.7738], ["Al", 0.5374, 0.084, 0.7232], ["O", 0.505, 0.3521, 0.7437], ["O", 0.6717, 0.8541, 0.65], ["O", 0.1143, 0.8062, 0.7562], ["O", 0.2282, 0.4225, 0.7429], ["Al", 0.6869, 0.2871, 0.8878], ["O", 0.565, 0.1994, 0.8084], ["Al", 0.6416, 0.3704, 0.8259], ["O", 0.8248, 0.5055, 0.8371], ["Al", 0.0253, 0.5899, 0.8397], ["O", 0.8668, 0.8344, 0.7966], ["O", 0.4344, 0.8028, 0.9168], ["O", 0.9933, 0.4877, 0.9623], ["Al", 0.1529, 0.9779, 0.9426], ["O", 0.8729, 0.6902, 0.6495], ["O", 0.6277, 0.903, 0.8703], ["Al", 0.8293, 0.6143, 0.8696], ["Al", 0.9994, 0.3397, 0.9425], ["Mg", 0.8245, 0.4967, 0.94], ["O", 0.2486, 0.9152, 0.9166], ["Mg", 0.0098, 0.3402, 0.6802], ["Al", 0.032, 0.832, 0.6694], ["O", 0.3311, 0.3451, 0.6982], ["O", 0.4725, 0.4927, 0.65], ["O", 0.847, 0.3132, 0.9149], ["O", 0.0045, 0.9794, 0.965], ["Al", 0.3865, 0.4526, 0.8093], ["Al", 0.5132, 0.7114, 0.9423], ["Al", 0.3312, 0.8457, 0.9438], ["Mg", 0.8318, 0.8404, 0.9398], ["Al", 0.777, 0.0612, 0.8528], ["O", 0.739, 0.7046, 0.8588], ["Al", 0.824, 0.3533, 0.7415], ["Al", 0.1777, 0.6696, 0.6737], ["O", 0.0277, 0.1549, 0.789], ["Mg", 0.8375, 0.1216, 0.7292], ["O", 0.0189, 0.517, 0.6499], ["O", 0.1969, 0.5257, 0.6918], ["O", 0.7033, 0.673, 0.7492], ["O", 0.3455, 0.6939, 0.9641], ["O", 0.0338, 0.9636, 0.9113]]}, "structure_after_r2scan": {"lattice_angstrom": [[9.228, 5.328, 0.0], [-9.228, 5.328, 0.0], [0.0, 0.0, 44.739]], "sites_fractional": [["Si", 0.0047, 0.5034, 0.6128], ["Si", 0.1725, 0.8347, 0.6096], ["Si", 0.0051, 0.9983, 0.6125], ["Si", 0.1704, 0.3349, 0.6141], ["Si", 0.3368, 0.6689, 0.6116], ["Si", 0.3366, 0.1702, 0.6133], ["Si", 0.4997, 0.5023, 0.6141], ["Si", 0.6691, 0.8353, 0.6137], ["Si", 0.5061, 0.0027, 0.6114], ["Si", 0.6715, 0.3353, 0.6127], ["Si", 0.8407, 0.6711, 0.6136], ["Si", 0.8351, 0.1708, 0.6122], ["C", 0.17, 0.6673, 0.5976], ["C", 0.3385, 0.0039, 0.5983], ["C", 0.169, 0.168, 0.5993], ["C", 0.3347, 0.5011, 0.5987], ["C", 0.5035, 0.8347, 0.5982], ["C", 0.5039, 0.3367, 0.5996], ["C", 0.6703, 0.6682, 0.6004], ["C", 0.838, 0.0027, 0.5997], ["C", 0.6703, 0.1695, 0.5977], ["C", 0.837, 0.5026, 0.5992], ["C", 0.0044, 0.8348, 0.5976], ["C", 0.0036, 0.3356, 0.5994], ["Si", 0.167, 0.6662, 0.5558], ["Si", 0.3344, 0.0011, 0.5561], ["Si", 0.1669, 0.1669, 0.5567], ["Si", 0.3334, 0.4998, 0.5565], ["Si", 0.5006, 0.8333, 0.5562], ["Si", 0.5007, 0.3341, 0.5569], ["Si", 0.6671, 0.6665, 0.5572], ["Si", 0.8342, 0.0005, 0.5568], ["Si", 0.6673, 0.1672, 0.556], ["Si", 0.8338, 0.5005, 0.5566], ["Si", 0.0003, 0.8335, 0.5559], ["Si", 0.0008, 0.3337, 0.5567], ["C", 0.1667, 0.5, 0.5423], ["C", 0.3333, 0.8333, 0.5423], ["C", 0.1667, 1.0, 0.5423], ["C", 0.3333, 0.3333, 0.5423], ["C", 0.5, 0.6667, 0.5423], ["C", 0.5, 0.1667, 0.5423], ["C", 0.6667, 0.5, 0.5423], ["C", 0.8333, 0.8333, 0.5423], ["C", 0.6667, 1.0, 0.5423], ["C", 0.8333, 0.3333, 0.5423], ["C", 0.0, 0.6667, 0.5423], ["C", 0.0, 0.1667, 0.5423], ["Si", 0.1667, 0.5, 0.5], ["Si", 0.3333, 0.8333, 0.5], ["Si", 0.1667, 1.0, 0.5], ["Si", 0.3333, 0.3333, 0.5], ["Si", 0.5, 0.6667, 0.5], ["Si", 0.5, 0.1667, 0.5], ["Si", 0.6667, 0.5, 0.5], ["Si", 0.8333, 0.8333, 0.5], ["Si", 0.6667, 1.0, 0.5], ["Si", 0.8333, 0.3333, 0.5], ["Si", 0.0, 0.6667, 0.5], ["Si", 0.0, 0.1667, 0.5], ["C", 0.1667, 0.6667, 0.4859], ["C", 0.3333, 0.0, 0.4859], ["C", 0.1667, 0.1667, 0.4859], ["C", 0.3333, 0.5, 0.4859], ["C", 0.5, 0.8333, 0.4859], ["C", 0.5, 0.3333, 0.4859], ["C", 0.6667, 0.6667, 0.4859], ["C", 0.8333, 0.0, 0.4859], ["C", 0.6667, 0.1667, 0.4859], ["C", 0.8333, 0.5, 0.4859], ["C", 0.0, 0.8333, 0.4859], ["C", 0.0, 0.3333, 0.4859], ["Si", 0.1667, 0.6667, 0.4437], ["Si", 0.3333, 0.0, 0.4437], ["Si", 0.1667, 0.1667, 0.4437], ["Si", 0.3333, 0.5, 0.4437], ["Si", 0.5, 0.8333, 0.4437], ["Si", 0.5, 0.3333, 0.4437], ["Si", 0.6667, 0.6667, 0.4437], ["Si", 0.8333, 0.0, 0.4437], ["Si", 0.6667, 0.1667, 0.4437], ["Si", 0.8333, 0.5, 0.4437], ["Si", 0.0, 0.8333, 0.4437], ["Si", 0.0, 0.3333, 0.4437], ["C", 1.0, 0.5, 0.4297], ["C", 0.1667, 0.8333, 0.4297], ["C", 0.0, 0.0, 0.4297], ["C", 0.1667, 0.3333, 0.4297], ["C", 0.3333, 0.6667, 0.4297], ["C", 0.3333, 0.1667, 0.4297], ["C", 0.5, 0.5, 0.4297], ["C", 0.6667, 0.8333, 0.4297], ["C", 0.5, 1.0, 0.4297], ["C", 0.6667, 0.3333, 0.4297], ["C", 0.8333, 0.6667, 0.4297], ["C", 0.8333, 0.1667, 0.4297], ["Si", 1.0, 0.5, 0.3874], ["Si", 0.1667, 0.8333, 0.3874], ["Si", 0.0, 0.0, 0.3874], ["Si", 0.1667, 0.3333, 0.3874], ["Si", 0.3333, 0.6667, 0.3874], ["Si", 0.3333, 0.1667, 0.3874], ["Si", 0.5, 0.5, 0.3874], ["Si", 0.6667, 0.8333, 0.3874], ["Si", 0.5, 1.0, 0.3874], ["Si", 0.6667, 0.3333, 0.3874], ["Si", 0.8333, 0.6667, 0.3874], ["Si", 0.8333, 0.1667, 0.3874], ["C", 0.1667, 0.6667, 0.3733], ["C", 0.3333, 0.0, 0.3733], ["C", 0.1667, 0.1667, 0.3733], ["C", 0.3333, 0.5, 0.3733], ["C", 0.5, 0.8333, 0.3733], ["C", 0.5, 0.3333, 0.3733], ["C", 0.6667, 0.6667, 0.3733], ["C", 0.8333, 0.0, 0.3733], ["C", 0.6667, 0.1667, 0.3733], ["C", 0.8333, 0.5, 0.3733], ["C", 0.0, 0.8333, 0.3733], ["C", 0.0, 0.3333, 0.3733], ["H", 0.1667, 0.6667, 0.3494], ["H", 0.3333, 0.0, 0.3494], ["H", 0.1667, 0.1667, 0.3494], ["H", 0.3333, 0.5, 0.3494], ["H", 0.5, 0.8333, 0.3494], ["H", 0.5, 0.3333, 0.3494], ["H", 0.6667, 0.6667, 0.3494], ["H", 0.8333, 0.0, 0.3494], ["H", 0.6667, 0.1667, 0.3494], ["H", 0.8333, 0.5, 0.3494], ["H", 0.0, 0.8333, 0.3494], ["H", 0.0, 0.3333, 0.3494], ["Si", 0.9954, 0.4948, 0.9989], ["Si", 0.1624, 0.8297, 0.0025], ["Si", 0.9974, 0.9943, 0.0011], ["Si", 0.1591, 0.3303, 0.0005], ["Si", 0.33, 0.6663, 0.0011], ["Si", 0.3232, 0.1605, 0.9981], ["Si", 0.4923, 0.5021, 0.997], ["Si", 0.6633, 0.8332, 0.0013], ["Si", 0.4934, 0.9954, 0.0009], ["Si", 0.6619, 0.3287, 0.9981], ["Si", 0.8303, 0.6639, 0.9985], ["Si", 0.8336, 0.1646, 0.0002], ["C", 0.1615, 0.6618, 0.014], ["C", 0.3295, 0.9996, 0.0145], ["C", 0.1626, 0.1649, 0.014], ["C", 0.3281, 0.4979, 0.0136], ["C", 0.4965, 0.8318, 0.0152], ["C", 0.4938, 0.3318, 0.0105], ["C", 0.6625, 0.6636, 0.0129], ["C", 0.8319, 0.9982, 0.0141], ["C", 0.6633, 0.1631, 0.0131], ["C", 0.8291, 0.4966, 0.0127], ["C", 0.9954, 0.8278, 0.015], ["C", 0.996, 0.3317, 0.0146], ["Si", 0.1653, 0.6651, 0.0564], ["Si", 0.3329, 0.0008, 0.0565], ["Si", 0.1663, 0.1664, 0.0561], ["Si", 0.3328, 0.4996, 0.056], ["Si", 0.4995, 0.8332, 0.0568], ["Si", 0.4986, 0.3333, 0.0549], ["Si", 0.6656, 0.6653, 0.0556], ["Si", 0.8333, 0.9999, 0.0564], ["Si", 0.6662, 0.1661, 0.0558], ["Si", 0.8327, 0.4994, 0.0555], ["Si", 0.9987, 0.8318, 0.0566], ["Si", 0.9993, 0.3332, 0.0564], ["C", 0.1667, 0.5, 0.0702], ["C", 0.3333, 0.8333, 0.0702], ["C", 0.1667, 1.0, 0.0702], ["C", 0.3333, 0.3333, 0.0702], ["C", 0.5, 0.6667, 0.0702], ["C", 0.5, 0.1667, 0.0702], ["C", 0.6667, 0.5, 0.0702], ["C", 0.8333, 0.8333, 0.0702], ["C", 0.6667, 1.0, 0.0702], ["C", 0.8333, 0.3333, 0.0702], ["C", 0.0, 0.6667, 0.0702], ["C", 0.0, 0.1667, 0.0702], ["Si", 0.1667, 0.5, 0.1126], ["Si", 0.3333, 0.8333, 0.1126], ["Si", 0.1667, 1.0, 0.1126], ["Si", 0.3333, 0.3333, 0.1126], ["Si", 0.5, 0.6667, 0.1126], ["Si", 0.5, 0.1667, 0.1126], ["Si", 0.6667, 0.5, 0.1126], ["Si", 0.8333, 0.8333, 0.1126], ["Si", 0.6667, 1.0, 0.1126], ["Si", 0.8333, 0.3333, 0.1126], ["Si", 0.0, 0.6667, 0.1126], ["Si", 0.0, 0.1667, 0.1126], ["C", 0.1667, 0.6667, 0.1267], ["C", 0.3333, 0.0, 0.1267], ["C", 0.1667, 0.1667, 0.1267], ["C", 0.3333, 0.5, 0.1267], ["C", 0.5, 0.8333, 0.1267], ["C", 0.5, 0.3333, 0.1267], ["C", 0.6667, 0.6667, 0.1267], ["C", 0.8333, 0.0, 0.1267], ["C", 0.6667, 0.1667, 0.1267], ["C", 0.8333, 0.5, 0.1267], ["C", 0.0, 0.8333, 0.1267], ["C", 0.0, 0.3333, 0.1267], ["Si", 0.1667, 0.6667, 0.1688], ["Si", 0.3333, 0.0, 0.1688], ["Si", 0.1667, 0.1667, 0.1688], ["Si", 0.3333, 0.5, 0.1688], ["Si", 0.5, 0.8333, 0.1688], ["Si", 0.5, 0.3333, 0.1688], ["Si", 0.6667, 0.6667, 0.1688], ["Si", 0.8333, 0.0, 0.1688], ["Si", 0.6667, 0.1667, 0.1688], ["Si", 0.8333, 0.5, 0.1688], ["Si", 0.0, 0.8333, 0.1688], ["Si", 0.0, 0.3333, 0.1688], ["C", 1.0, 0.5, 0.1828], ["C", 0.1667, 0.8333, 0.1828], ["C", 0.0, 0.0, 0.1828], ["C", 0.1667, 0.3333, 0.1828], ["C", 0.3333, 0.6667, 0.1828], ["C", 0.3333, 0.1667, 0.1828], ["C", 0.5, 0.5, 0.1828], ["C", 0.6667, 0.8333, 0.1828], ["C", 0.5, 1.0, 0.1828], ["C", 0.6667, 0.3333, 0.1828], ["C", 0.8333, 0.6667, 0.1828], ["C", 0.8333, 0.1667, 0.1828], ["Si", 1.0, 0.5, 0.2251], ["Si", 0.1667, 0.8333, 0.2251], ["Si", 0.0, 0.0, 0.2251], ["Si", 0.1667, 0.3333, 0.2251], ["Si", 0.3333, 0.6667, 0.2251], ["Si", 0.3333, 0.1667, 0.2251], ["Si", 0.5, 0.5, 0.2251], ["Si", 0.6667, 0.8333, 0.2251], ["Si", 0.5, 1.0, 0.2251], ["Si", 0.6667, 0.3333, 0.2251], ["Si", 0.8333, 0.6667, 0.2251], ["Si", 0.8333, 0.1667, 0.2251], ["C", 0.1667, 0.6667, 0.2392], ["C", 0.3333, 0.0, 0.2392], ["C", 0.1667, 0.1667, 0.2392], ["C", 0.3333, 0.5, 0.2392], ["C", 0.5, 0.8333, 0.2392], ["C", 0.5, 0.3333, 0.2392], ["C", 0.6667, 0.6667, 0.2392], ["C", 0.8333, 0.0, 0.2392], ["C", 0.6667, 0.1667, 0.2392], ["C", 0.8333, 0.5, 0.2392], ["C", 0.0, 0.8333, 0.2392], ["C", 0.0, 0.3333, 0.2392], ["H", 0.1667, 0.6667, 0.2631], ["H", 0.3333, 0.0, 0.2631], ["H", 0.1667, 0.1667, 0.2631], ["H", 0.3333, 0.5, 0.2631], ["H", 0.5, 0.8333, 0.2631], ["H", 0.5, 0.3333, 0.2631], ["H", 0.6667, 0.6667, 0.2631], ["H", 0.8333, 0.0, 0.2631], ["H", 0.6667, 0.1667, 0.2631], ["H", 0.8333, 0.5, 0.2631], ["H", 0.0, 0.8333, 0.2631], ["H", 0.0, 0.3333, 0.2631], ["Al", 0.3784, 0.3774, 0.7403], ["O", 0.9556, 0.2937, 0.7564], ["O", 0.3175, 0.8196, 0.6957], ["Al", 0.601, 0.6985, 0.8786], ["O", 0.5584, 0.4346, 0.812], ["O", 0.042, 0.695, 0.6937], ["O", 0.3817, 0.8415, 0.8023], ["O", 0.5164, 0.0105, 0.6481], ["O", 0.2529, 0.0011, 0.7997], ["Mg", 0.5159, 0.3472, 0.6773], ["O", 0.3433, 0.8876, 0.8646], ["O", 0.1575, 0.0057, 0.8578], ["Mg", 0.1664, 0.1127, 0.8151], ["Al", 0.373, 0.6691, 0.7952], ["Mg", 0.85, 0.5156, 0.6778], ["Al", 0.1205, 0.3152, 0.7726], ["O", 0.0977, 0.3492, 0.9075], ["O", 0.6811, 0.3305, 0.6496], ["O", 0.3038, 0.2858, 0.7803], ["Al", 0.1758, 0.8697, 0.8786], ["Al", 0.6531, 0.4673, 0.7367], ["Mg", 0.6087, 0.0263, 0.7878], ["Mg", 0.3493, 0.0107, 0.6698], ["O", 0.2871, 0.3104, 0.8405], ["O", 0.9521, 0.1176, 0.8688], ["O", 0.4819, 0.9873, 0.9639], ["Mg", 0.5062, 0.8341, 0.675], ["O", 0.5696, 0.0943, 0.9039], ["O", 0.1784, 0.8317, 0.6467], ["O", 0.668, 0.3204, 0.9617], ["O", 0.7695, 0.203, 0.8596], ["O", 0.4421, 0.5184, 0.8788], ["O", 0.8268, 0.1748, 0.6496], ["Al", 0.576, 0.7263, 0.7383], ["O", 0.6507, 0.0188, 0.6991], ["O", 0.1745, 0.3349, 0.651], ["O", 0.979, 0.1393, 0.6976], ["Mg", 0.6618, 0.1447, 0.9436], ["O", 0.4877, 0.6295, 0.8156], ["Al", 0.3493, 0.5009, 0.6772], ["O", 0.4308, 0.7227, 0.7582], ["O", 0.0199, 0.6915, 0.869], ["O", 0.005, 0.98, 0.6501], ["O", 0.1747, 0.8363, 0.9658], ["O", 0.5418, 0.2818, 0.8632], ["O", 0.8317, 0.3214, 0.7008], ["O", 0.371, 0.9904, 0.7431], ["Al", 0.4901, 0.9196, 0.8881], ["O", 0.7377, 0.8982, 0.7507], ["Mg", 0.3901, 0.0076, 0.83], ["Al", 0.6792, 0.1792, 0.6729], ["Al", 0.947, 0.2886, 0.8809], ["O", 0.7472, 0.9876, 0.8119], ["Mg", 0.2873, 0.6078, 0.7279], ["O", 0.6749, 0.1505, 0.7504], ["O", 0.753, 0.4631, 0.8982], ["O", 0.6467, 0.7225, 0.9159], ["Mg", 0.2975, 0.3213, 0.9392], ["O", 0.2314, 0.4761, 0.799], ["O", 0.8334, 0.6636, 0.9617], ["O", 0.0561, 0.4444, 0.8565], ["Mg", 0.2313, 0.4429, 0.8709], ["Mg", 0.6791, 0.6493, 0.815], ["O", 0.2705, 0.2336, 0.8982], ["O", 0.1449, 0.3277, 0.9637], ["Al", 0.4072, 0.3338, 0.8709], ["O", 0.1634, 0.9708, 0.6957], ["Mg", 0.9343, 0.6624, 0.7757], ["Al", 0.0946, 0.0853, 0.8845], ["Mg", 0.1699, 0.1637, 0.6807], ["Al", 0.2193, 0.8302, 0.7871], ["Al", 0.2047, 0.8596, 0.7203], ["O", 0.6593, 0.8337, 0.9649], ["O", 0.8454, 0.174, 0.9633], ["O", 0.0806, 0.6737, 0.8072], ["O", 0.4687, 0.516, 0.9599], ["O", 0.3343, 0.6732, 0.6486], ["O", 0.5212, 0.1639, 0.6927], ["Mg", 0.8405, 0.0083, 0.6684], ["Al", 0.8504, 0.9445, 0.7848], ["O", 0.3349, 0.169, 0.6499], ["O", 0.4779, 0.6681, 0.7025], ["O", 0.2929, 0.1443, 0.9608], ["O", 0.6869, 0.4962, 0.6996], ["O", 0.8041, 0.4748, 0.7559], ["Mg", 0.4018, 0.1557, 0.7727], ["Al", 0.5356, 0.0695, 0.7231], ["O", 0.4962, 0.3004, 0.7428], ["O", 0.6702, 0.8486, 0.6499], ["O", 0.1201, 0.7669, 0.7535], ["O", 0.2377, 0.4175, 0.743], ["Al", 0.6835, 0.2679, 0.8875], ["O", 0.5577, 0.1648, 0.8082], ["Al", 0.6314, 0.335, 0.8266], ["O", 0.8154, 0.4811, 0.837], ["Al", 0.0149, 0.5671, 0.839], ["O", 0.8501, 0.7808, 0.7916], ["O", 0.431, 0.7912, 0.9172], ["O", 0.989, 0.4787, 0.9616], ["Al", 0.1484, 0.9695, 0.9428], ["O", 0.872, 0.6864, 0.6499], ["O", 0.6206, 0.8827, 0.8689], ["Al", 0.823, 0.592, 0.8697], ["Al", 0.9949, 0.3284, 0.9419], ["Mg", 0.8195, 0.4908, 0.9406], ["O", 0.2412, 0.9031, 0.9164], ["Mg", 0.0123, 0.3319, 0.6795], ["Al", 0.0328, 0.8302, 0.6692], ["O", 0.3478, 0.3516, 0.6992], ["O", 0.4795, 0.495, 0.6505], ["O", 0.8429, 0.2921, 0.9135], ["O", 0.0013, 0.974, 0.9651], ["Al", 0.3825, 0.429, 0.8087], ["Al", 0.5103, 0.7027, 0.9424], ["Al", 0.3287, 0.8385, 0.9438], ["Mg", 0.8288, 0.8321, 0.9396], ["Al", 0.7719, 0.0376, 0.8503], ["O", 0.7347, 0.6841, 0.8584], ["Al", 0.8278, 0.332, 0.7418], ["Al", 0.1763, 0.6633, 0.672], ["O", 0.0207, 0.1128, 0.7864], ["Mg", 0.8333, 0.0942, 0.7291], ["O", 0.0168, 0.5145, 0.6496], ["O", 0.1892, 0.5192, 0.6914], ["O", 0.5639, 0.5616, 0.7498], ["O", 0.3427, 0.6878, 0.9643], ["O", 0.0243, 0.949, 0.912]]}, "definitions": "The barrier for holes is the channel's valence edge less the insulator's, and that for electrons is the insulator's conduction edge less the channel's. By our own rule, the glass's valence edge passes over one filled level for every 20 anions, which in oxides usually puts it 0.2 to 0.7 eV under the highest, and with nitrogen can put it further. Its conduction edge passes over up to as many empty levels that are spread over fewer than ten atoms.", "run_times": ["r²SCAN and HSE06 on the channel's crystal (8 atoms): 8 s on 16 vCPUs (Intel Xeon).", "melt, quench and vibrations of the glass with PET-MAD, 6 runs (131 atoms): 1,795 to 3,274 s each on 4 vCPUs (AMD EPYC, Intel Xeon).", "r²SCAN relaxation of the glass in the DFT code, 6 runs (131 atoms): 74 to 202 s each on 16 vCPUs (AMD EPYC, Intel Xeon).", "levels of the glass in the DFT code, once with HSE06 and twice with dielectric-dependent PBE0, 6 runs (131 atoms): 227 to 406 s each on 16 vCPUs (AMD EPYC).", "melt and quench of the insulator on the channel with PET-MAD, 10 runs (295 atoms): 1,283 to 3,358 s each on 16 vCPUs (AMD EPYC).", "r²SCAN relaxation of the stack in the DFT code, 10 runs (391 atoms): 166 to 356 s each on 16 vCPUs (Intel Xeon)."]}